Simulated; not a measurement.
{"formula": "SrCa5O6", "space_group": "C2/m", "property": "point defect", "of": {"defect": "Li on Sr's site"}, "method": {"name": "DD-RSH-CAM supercell at one k-point, with the atoms held where r²SCAN left them after a search in PBEsol, and corrected for its size", "program": "VASP 6.6.1, with our DFT code for the band gap and the permittivities, and pydefect 0.10.1 for the correction", "known_error": "Four deep acceptors' levels were 0.4 to 1.2 eV deeper than measured."}, "notes": ["Charges from +3 to −1 were calculated, in a supercell of 60 atoms whose images lie 9.7 Å apart. There, at one mean-value k-point, away from Γ, VASP relaxed 19 defect structures with PBEsol, and then, with r²SCAN, the best at each charge that the defect held. A relaxation stops, often at its first step in the second functional, once it is predicted to gain under 4 meV more in the first or 8 meV in the second, and that gain is counted. One that runs out of steps may have up to 50 meV left. The size correction (after Kumagai and Oba) uses a static permittivity of 15.3 to 15.6 by axis.", "VASP then ran DD-RSH-CAM on four of the defect's structures and on the perfect cell, with the atoms held. Those are the states that were stable in r²SCAN or might become so, and the hybrid hasn't tested any other charge. The valence-band top is the perfect cell's highest level, moved by r²SCAN's step from its k-point to the true top, and the gap of 6.9 eV is DD-RSH-CAM's by our DFT code. DD-RSH-CAM's share of exact exchange falls from 100% at short range to 28% at long range, which is the inverse of the crystal's electronic permittivity, and is half way between at 0.3 Å.", "Only the nearest neighbours are listed, so longer bonds may be left out.", "In our tests on nine oxides of Zn, Cd or main-group metals, DD-RSH-CAM's gap was always wider than the measured one, by 0.7 eV on average. So this gap may be too wide, and levels may lie nearer one edge or both than is given.", "The remaining notes are on the crystal's structure and ground state.", "The gap in r²SCAN is typically 20 to 30% too narrow, by our tests."], "caution": "Some of these results are doubtful; see the notes after them.", "structure": {"cell": {"a": 5.954, "b": 10.314, "c": 5.949, "beta": 109.48}, "sites": [["Sr", "2a", 0, 0, 0], ["Ca", "2d", 0, 0.5, 0.5], ["Ca", "4g", 0, 0.3334, 0], ["Ca", "4h", 0, 0.1683, 0.5], ["O", "4i", 0.2582, 0, 0.7435], ["O", "8j", 0.2433, 0.3281, 0.7462]], "relaxed_in": "r²SCAN", "starting_structure": "a calculated one from the Alexandria database"}, "values": {"host_band_gap_eV": 6.92, "stable_charges": null, "transition_levels": [{"charges": "+2/0", "above_valence_band_eV": null, "below_conduction_band_eV": null}, {"charges": "0/-1", "above_valence_band_eV": 1.79, "below_conduction_band_eV": 5.12}]}, "ground_state": {"method": "r²SCAN", "program": "our DFT code", "energy_above_hull_meV_per_atom": 19, "magnetic_order": "none"}, "notes_on_the_results": {"notes": ["The study in r²SCAN has these doubts. The closed shell at a charge of +1 came out unstable beside a stable open one, from whose structure it wasn't started. So a lower form or spin of it may have been missed, and its energy and levels aren't settled. By this method a hole also traps itself in the perfect crystal, by 0.29 eV, so no more than the rest of its depth binds it to the defect. The hybrid ran only on its structures, so a level beside a charge of +1 isn't settled here either.", "As the Fermi level rises through the gap, the defect's charge seems to go from +2 to 0, then −1. (+2/0) isn't settled, and came out 1.26 eV above the valence-band top and 5.66 eV below the conduction-band bottom. It takes more than one electron at once, but there the charge +1 lies 0.03 eV higher, so near that a negative U isn't shown. (0/−1) lies 1.79 eV above the valence-band top and 5.12 eV below the conduction-band bottom.", "Counting from the valence-band top, the study from r²SCAN's energies, in HSE06's gap of 5.2 eV, has (+2/0) unsettled at 0.05 eV; (0/−1) at 0.92 eV. That puts (0/−1) 4.28 eV below HSE06's conduction-band bottom. That study's energy at a charge of 0 isn't plain r²SCAN's, whose self-interaction tends to spread a carrier. The trapped hole's energy is taken from its orbital, as calculated in the same structure without that carrier. Not all of that study's levels are settled.", "At a charge of −1, it has 3 O at 2.20 Å, where Sr had 6 O at 2.50 Å (of which 3 O are now 2.81 Å away), and lies 0.4 Å off the site. At a charge of 0, with one unpaired electron and 86% of the atoms' spin on one O, it has 5 O at 2.04 to 2.50 Å, where Sr had 6 O at 2.50 Å (of which 1 O is now 2.89 Å away), and lies 0.4 Å off the site. At a charge of +2, with one unpaired electron and 77% of the atoms' spin on two O, it has 4 O at 1.91 to 2.41 Å, where Sr had 6 O at 2.50 Å (of which 2 O are now 2.78 to 2.89 Å away), and lies 0.6 Å off the site, and one O atom has moved 2.2 Å off its site, and two O have formed a bond of 1.44 Å.", "At a charge of +2, DD-RSH-CAM leaves a force of 1.5 eV/Å, net of any in the perfect cell, on an atom, so that state might gain up to some tenths of an eV by relaxing. With self-interaction taken out, the study in r²SCAN traps a hole 0.92 eV from the valence-band top, at a charge of 0. Methods can differ by half an eV or more on such a carrier, even on one structure."]}, "run_times": {"this_property": ["Our DFT code, r²SCAN DFPT permittivity and Born charges with their ground state (12 atoms, 60 k-points, further k-points of its own for the field's response): 12 s on 16 vCPUs (AMD EPYC).", "Our DFT code, RPA@r²SCAN dielectric matrix at one q-point with its ground state (12 atoms, 3 k-points, 718 empty bands, 150 eV screening cutoff): 13 s on 16 vCPUs (AMD EPYC).", "Our DFT code, DD-RSH-CAM single point (12 atoms, 36 k-points): 33 s on 16 vCPUs (AMD EPYC).", "Our DFT code, DD-RSH-CAM's screened stand-in single point with band energies (12 atoms, 36 k-points, bands at 1 k-point): 40 s on 16 vCPUs (AMD EPYC).", "Our DFT code, r²SCAN single point (12 atoms, 60 k-points): 9 s on 4 vCPUs (AMD EPYC).", "Our DFT code, HSE06 single point with band energies (12 atoms, 36 k-points, bands at 1 k-point): 34 s on 16 vCPUs (AMD EPYC).", "Our DFT code, r²SCAN single point with band energies (12 atoms, 5×5×5 k-mesh, bands at 4 k-points): 13 s on 4 vCPUs (AMD EPYC).", "Our DFT code, r²SCAN DFPT Γ-point phonons, permittivity and Born charges with their ground state (12 atoms, 60 k-points, further k-points of its own for the field's response): 26 s on 16 vCPUs (AMD EPYC).", "pydefect, finite-size charge corrections, 28 runs: 2 to 4 s each on 4 vCPUs (AMD EPYC), summing to 80 s.", "Its runs, timed or not, include those on the perfect crystal, and the semilocal search for the defect's structures."]}}